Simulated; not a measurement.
{"material": "AlN with Lu on 8.33% of the cation sites, as a (0001) film at -1% biaxial strain", "series": ["AlN with 4 X on cation sites, in a cell of 48 formula units, as a film at -1% strain: the element X changes", "AlN with 4 Lu on cation sites, in a cell of 48 formula units, as a film: the strain changes", "AlN with n Lu on cation sites, in a cell of 48 formula units, as a film at -1% strain: the number n changes"], "method": "Plane-wave PAW DFT in our DFT code, with static nuclei, in a neutral periodic cell of 48 formula units, Al44Lu4N48. Structures were searched with the learned potential PET-MAD, which also proposed the steps, and relaxed on r²SCAN+rVV10's forces at the k-point (¼, ¼, ¼). Values in r²SCAN, PBEsol and LDA are each relaxed again in that functional, on its own lattice, and HSE06's are single points on the r²SCAN+rVV10 structures. Energies, gaps and charges are taken on four k-points that include Γ, after a search for lower electronic states, which also tries spin in the main method, and in the others if the gap is narrow. A gap is between the last filled and the first empty level there, a defect's included. The smooth cutoff is centred at 570 eV, or 510 eV in HSE06. The film is a bulk cell with no surfaces, whose plane is held at this strain from the same composition's stress-free wurtzite phase (positive is tensile). Its height is free. The cations are in one fixed quasi-random arrangement. Coordinations are Hoppe's effective ones, with their weighted bond lengths. The dopants' and vacancies' sites aren't searched again in the reversed state, so it can differ in energy. Uniform reversal is a climbing elastic band on which the columns of atoms along c are held in step. The atoms are otherwise free. A barrier is its top over the starting state. That top wasn't tested for a second unstable direction, so a lower way may lie beside it. The polarisation is half the charge that a reversal moves along c, by Berry phases. Those phases, and the images' and the reversed state's energies, are at (¼, ¼, ¼). The steepest slope is the field along c at which the band's own path would run downhill throughout. Nothing is relaxed in a field, so it only estimates the intrinsic coercive field. Real films switch by nuclei and moving walls, at lower fields. The free path holds no atoms, and its barrier depends on the cell's size. It was searched with PET-MAD, on which its way between the saddles rests. The other methods have only the saddle that is highest in the main one.", "known_errors": ["The checks against measurements give mean differences, for r²SCAN+rVV10 unless another method is named. Our marks were set beforehand. A value's is in brackets, and changes between compositions or stresses have to be within 50% of their size, with 80% going the right way.", "The polarisation, against the remanent one of AlScN, AlBN, AlYN, AlGdN, GaScN and ZnMgO films: 7% off on 15 values (mark 10%); the changes are 37% off; 6 of 6 go the right way. This met our marks.", "The steepest slope of a uniform reversal's energy against its polarisation, in stress-free cells, against alloy films' coercive fields: 4.0 times as large on 9 values (mark 50%). This missed our marks. In clamped AlScN it's 6 times. Films switch by nuclei and moving walls.", "That slope's relative changes, against those of coercive fields: the changes are 39% off; 12 of 14 go the right way. This met our marks.", "Barriers have no measured values. Other dopants weren't checked, nor the effects of vacancies.", "VASP's r²SCAN+rVV10 differs by 1% on 6 barriers (of 228 meV per formula unit on average).", "In undoped crystals, on 24 barriers (of 409 meV per formula unit on average), the differences from the RPA are 3% for r²SCAN+rVV10, 4% for r²SCAN, 8% for PBEsol, 4% for LDA and 2% for HSE06.", "The free path is searched twice, the second time harder, and the lower sound one is kept. ", "Our DFT code warns that the Berry phases' mesh is coarse, but 2×2×4 k-points changed 7 polarisations by 0.2% at most.", "Another quasi-random arrangement of the dopants changed 12 uniform barriers by 4% on average, and 19 meV per formula unit at most."], "starting_state": {"r²SCAN+rVV10": {"a_A": 3.125, "c_A": 5.044, "c_over_a": 1.614, "mean_u": 0.3809, "least_and_most_buckling_of_a_column_A": [0.47, 0.66], "volume_per_cation_site_A3": 21.33, "by_element": {"Al": {"coordination": 4.0, "bond_A": 1.888, "bader_charge_e": 2.5}, "Lu": {"coordination": 4.0, "bond_A": 2.125, "bader_charge_e": 1.92}, "N": {"coordination": 3.9, "bond_A": 1.896, "bader_charge_e": -2.45}}, "mean_stress_in_the_plane_GPa": -4.5}, "gap_eV": {"r²SCAN+rVV10": 4.5, "HSE06": 5.27}}, "uniform_reversal": {"by the layered hexagonal structure": {"motion": "Each buckled layer flattens, and buckles the other way.", "barrier_meV_per_formula_unit": {"r²SCAN+rVV10": 481.6, "r²SCAN": 485.0, "PBEsol": 440.1, "LDA": 450.8, "HSE06": 481.3}, "polarisation_uC_per_cm2": {"r²SCAN+rVV10": 133.2, "r²SCAN": 133.0, "PBEsol": 132.3, "LDA": 134.5}, "steepest_slope_as_a_field_there_and_back_MV_per_cm": {"r²SCAN+rVV10": [39.4, 39.4], "r²SCAN": [39.3, 39.3], "PBEsol": [36.2, 36.2], "LDA": [38.1, 38.1]}, "reversed_state's_energy_meV_per_formula_unit": {"r²SCAN+rVV10": 0.3, "r²SCAN": 0.3, "PBEsol": 0.2, "LDA": 0.2}, "r²SCAN+rVV10": {"anions'_mean_travel_against_the_cations_A": 1.201, "effective_charge_of_an_anion_over_that_travel_e": -2.95, "images": {"charge_switched_uC_per_cm2": [0.0, 7.5, 19.7, 39.2, 66.9, 99.4, 133.3, 167.2, 199.7, 227.4, 246.9, 259.1, 266.5], "energy_meV_per_formula_unit": [0.0, 21.1, 81.2, 182.5, 318.0, 436.2, 481.6, 436.2, 317.7, 182.0, 81.0, 21.2, 0.3], "largest_force_left_eV_per_A": 0.03}}, "top": {"r²SCAN+rVV10": {"a_A": 3.125, "c_A": 4.536, "c_over_a": 1.452, "mean_u": 0.5, "least_and_most_buckling_of_a_column_A": [-0.01, 0.0], "volume_per_cation_site_A3": 19.18, "by_element": {"Al": {"coordination": 3.3, "bond_A": 1.803, "bader_charge_e": 2.52}, "Lu": {"coordination": 4.3, "bond_A": 2.082, "bader_charge_e": 1.89}, "N": {"coordination": 3.2, "bond_A": 1.81, "bader_charge_e": -2.47}}, "mean_stress_in_the_plane_GPa": -39.2}, "gap_eV": {"r²SCAN+rVV10": 3.31, "HSE06": 4.04}}}}, "lowest_free_path_found": {"search": "PET-MAD relaxed 10 paths, towards 1 reversed state. The one that was kept, by its r²SCAN+rVV10 top, began as the route by the layered hexagonal structure, taken by single columns. It has 23 high summits in PET-MAD, of which r²SCAN+rVV10 refined 1.", "barrier_meV_per_formula_unit": {"r²SCAN+rVV10": 80.8, "r²SCAN": 76.3, "PBEsol": 79.7, "LDA": 83.6, "HSE06": 76.0}, "r²SCAN+rVV10": {"barrier_eV_per_cell": 3.88, "barrier_over_the_lowest_uniform_one": 0.17, "columns_at_the_top": {"under a fifth of the way": 13, "on their way": 1, "over four fifths of the way": 10}}, "top": {"r²SCAN+rVV10": {"a_A": 3.125, "c_A": 5.154, "c_over_a": 1.649, "mean_u": 0.4819, "least_and_most_buckling_of_a_column_A": [-0.69, 0.69], "volume_per_cation_site_A3": 21.79, "by_element": {"Al": {"coordination": 3.9, "bond_A": 1.881, "bader_charge_e": 2.5}, "Lu": {"coordination": 4.0, "bond_A": 2.13, "bader_charge_e": 1.94}, "N": {"coordination": 3.8, "bond_A": 1.889, "bader_charge_e": -2.45}}, "mean_stress_in_the_plane_GPa": -4.7}, "gap_eV": {"r²SCAN+rVV10": 4.1, "HSE06": 4.8}}}, "changes": {"from": "AlN with Lu on 8.33% of the cation sites, as a (0001) film at 0% biaxial strain", "the barrier to uniform reversal by the layered hexagonal structure, in meV per formula unit": {"r²SCAN+rVV10": 79.6, "r²SCAN": 77.8, "PBEsol": 78.1, "LDA": 81.9, "HSE06": 78.2, "methods_agree_on_the_sign": "yes"}, "the barrier on the lowest free path found, in meV per formula unit": {"r²SCAN+rVV10": 2.4, "r²SCAN": 1.3, "PBEsol": 3.1, "LDA": 3.7, "HSE06": 1.7, "methods_agree_on_the_sign": "too close to tell"}, "the polarisation that reverses by the layered hexagonal structure, in μC/cm²": {"r²SCAN+rVV10": 5.0, "r²SCAN": 5.0, "PBEsol": 5.2, "LDA": 5.4, "methods_agree_on_the_sign": "yes"}}, "r²SCAN+rVV10_structure_at_the_top_by_the_layered_hexagonal_structure": {"cell_A": [[9.375, 0.0, 0.0], [0.0, 10.825, 0.0], [0.0, 0.0, 9.073]], "fractional_positions": {"Al": "0.9998 0.0020 0.9718; 0.1657 0.2512 0.9717; 0.0023 0.1677 0.2148; 0.1632 0.4178 0.2119; 0.9927 0.0028 0.4686; 0.1605 0.2506 0.4679; 0.0000 0.1681 0.7255; 0.1612 0.4158 0.7260; 0.9987 0.4996 0.9676; 0.1636 0.7502 0.9685; 0.0031 0.6652 0.2150; 0.1623 0.9144 0.2131; 0.9918 0.4998 0.4728; 0.1577 0.7500 0.4721; 0.9995 0.6645 0.7261; 0.1602 0.9163 0.7269; 0.3308 0.9990 0.9706; 0.5009 0.2451 0.9768; 0.3295 0.1681 0.2107; 0.4994 0.4102 0.2164; 0.5063 0.2451 0.4630; 0.3286 0.1626 0.7299; 0.3320 0.5013 0.9698; 0.4997 0.7523 0.9631; 0.3292 0.6702 0.2080; 0.4992 0.9225 0.2118; 0.5050 0.7524 0.4793; 0.3293 0.6745 0.7309; 0.5024 0.9188 0.7292; 0.6690 0.9993 0.9689; 0.8340 0.2485 0.9732; 0.6691 0.1648 0.2147; 0.8376 0.4107 0.2148; 0.6747 0.0005 0.4721; 0.8341 0.2489 0.4670; 0.6722 0.1602 0.7255; 0.8384 0.4136 0.7259; 0.6699 0.4986 0.9704; 0.8361 0.7519 0.9652; 0.8371 0.9220 0.2164; 0.6755 0.4986 0.4710; 0.8373 0.7525 0.4777; 0.6709 0.6713 0.7240; 0.8373 0.9179 0.7249", "Lu": "0.3312 0.9983 0.4699; 0.5027 0.4112 0.7221; 0.3302 0.5044 0.4663; 0.6674 0.6682 0.2208", "N": "0.0014 0.0044 0.2134; 0.1655 0.2522 0.2125; 0.9990 0.1657 0.4721; 0.1449 0.4105 0.4651; 0.9997 0.0035 0.7270; 0.1666 0.2507 0.7270; 0.0002 0.1680 0.9682; 0.1662 0.4176 0.9737; 0.9974 0.5009 0.2136; 0.1645 0.7487 0.2119; 0.9979 0.6625 0.4754; 0.1419 0.9093 0.4669; 0.9993 0.4990 0.7268; 0.1615 0.7525 0.7286; 0.9985 0.6653 0.9658; 0.1646 0.9165 0.9733; 0.3295 0.0015 0.2145; 0.4994 0.2441 0.2130; 0.3317 0.1867 0.4682; 0.5194 0.4082 0.4652; 0.3289 0.9957 0.7263; 0.5013 0.2244 0.7258; 0.3309 0.1658 0.9723; 0.4990 0.4145 0.9724; 0.3341 0.5014 0.2137; 0.4820 0.7619 0.2130; 0.3320 0.6921 0.4735; 0.5219 0.9120 0.4759; 0.3158 0.5102 0.7241; 0.5013 0.7508 0.7293; 0.3325 0.6682 0.9664; 0.4997 0.9196 0.9650; 0.6680 0.9989 0.2131; 0.8360 0.2461 0.2199; 0.6708 0.1636 0.4650; 0.8341 0.4129 0.4702; 0.6714 0.9967 0.7281; 0.8326 0.2487 0.7204; 0.6694 0.1655 0.9751; 0.8352 0.4133 0.9704; 0.6685 0.4808 0.2123; 0.8537 0.7612 0.2229; 0.6693 0.6651 0.4768; 0.8343 0.9170 0.4724; 0.6867 0.5091 0.7284; 0.8370 0.7531 0.7198; 0.6683 0.6682 0.9673; 0.8353 0.9169 0.9690"}}, "run_times": ["one route's r²SCAN+rVV10 relaxations and elastic bands in our DFT code, with starts and steps from PET-MAD (96 atoms): 701 s on 8 vCPUs (Intel Xeon).", "a search for paths with PET-MAD, and its r²SCAN+rVV10 saddles in our DFT code, 2 runs (96 atoms): 2,256 to 6,071 s each on 16 vCPUs (Intel Xeon).", "r²SCAN+rVV10 single points in our DFT code, with a search for lower electronic states and Bader charges (96 atoms): 1,019 s on 8 vCPUs (AMD EPYC).", "the phases, bands and saddle relaxed again in r²SCAN, in our DFT code, with steps from PET-MAD (96 atoms): 619 s on 8 vCPUs (Intel Xeon).", "r²SCAN single points in our DFT code, with a search for lower electronic states (96 atoms): 123 s on 8 vCPUs (Intel Xeon).", "the phases, bands and saddle relaxed again in PBEsol, in our DFT code, with steps from PET-MAD (96 atoms): 498 s on 8 vCPUs (Intel Xeon).", "PBEsol single points in our DFT code, with a search for lower electronic states (96 atoms): 67 s on 8 vCPUs (Intel Xeon).", "the phases, bands and saddle relaxed again in LDA, in our DFT code, with steps from PET-MAD (96 atoms): 508 s on 8 vCPUs (Intel Xeon).", "LDA single points in our DFT code, with a search for lower electronic states (96 atoms): 156 s on 8 vCPUs (Intel Xeon).", "HSE06 single points in our DFT code, with a search for lower electronic states (96 atoms): 24 s on one H100.", "r²SCAN+rVV10 single points in our DFT code, with a search for lower electronic states and Berry phases (96 atoms): 196 s on 8 vCPUs (Intel Xeon).", "r²SCAN single points in our DFT code, with a search for lower electronic states and Berry phases (96 atoms): 223 s on 8 vCPUs (Intel Xeon).", "PBEsol single points in our DFT code, with a search for lower electronic states and Berry phases (96 atoms): 133 s on 8 vCPUs (Intel Xeon).", "LDA single points in our DFT code, with a search for lower electronic states and Berry phases (96 atoms): 242 s on 8 vCPUs (Intel Xeon)."]}